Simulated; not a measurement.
{"formula": "CsCuCl6", "space_group": "P-1", "property": "refractive index and optical absorption", "method": {"name": "r²SCAN+rVV10 by independent particles, moved to HSE06's gap, without excitons, local fields, phonons or spin–orbit coupling", "program": "dft"}, "notes": ["Coordinates of k are in the reciprocal axes of the conventional cell.", "The remaining notes are on the crystal's structure and ground state.", "r²SCAN+rVV10 puts Cu's and Ag's filled d levels too high, so such a compound's gap is typically 1 to 2 eV too narrow, and can close."], "caution": "Some of these results are doubtful; see the notes after them.", "values": {"refractive_index_at_long_wavelengths": 2.01, "electronic_permittivity": 4.06, "refractive_index_at_589_nm": 2.06, "refractive_index_at_589_nm_by_polarisation": {"at 18° from b": 1.64, "at 50° from a": 2.14, "at 38° from c": 2.39}, "birefringence_at_long_wavelengths": 0.146, "birefringence_at_589_nm": 0.759, "abbe_number": null, "onset_of_direct_absorption_at_1_per_μm_eV": 1.97, "onset_above_band_gap_eV": 0.21, "onset_of_direct_absorption_at_10_per_μm_eV": 2.02, "direct_absorption_at_589_nm_per_μm": 6.7, "efficiency_of_an_ideal_solar_cell_0.5_μm_thick_by_direct_absorption_percent": 17.8}, "structure": {"cell": {"a": 5.795, "b": 6.821, "c": 6.536, "alpha": 76.26, "beta": 98.43, "gamma": 70.21}, "sites": [["Cs", "1a", 0, 0, 0], ["Cu", "1f", 0.5, 0, 0.5], ["Cl", "2i", 0.1824, 0.4303, 0.0985], ["Cl", "2i", 0.3124, 0.7854, 0.6187], ["Cl", "2i", 0.3641, 0.1972, 0.7049]], "relaxed_in": "r²SCAN+rVV10", "starting_structure": "a calculated one from the Alexandria database"}, "ground_state": {"method": "r²SCAN+rVV10", "program": "dft", "energy_above_hull_meV_per_atom": 55, "magnetic_order": "none"}, "notes_on_the_results": {"notes": ["The shift to HSE06's gap, of 1.01 eV, is probably set by d or f levels. It would then be false for the other transitions, and this spectrum far from the real one.", "Every transition is moved up by 1.01 eV, which makes the least direct gap 1.97 eV, as in HSE06. The band gap in HSE06 is 1.75 eV, and without phonons nothing is absorbed between the two.", "The transition across r²SCAN+rVV10's least direct gap, at a point near k = (−0.32, 0.21, 0.43), is weak: its Kane energy 2|p|²/m is 0.04 eV, as a mean over polarisations. The first transition at that point whose mean Kane energy is 1 eV or more lies 2.16 eV higher. But absorption is strong just above that gap, so the transition across the least direct gap doesn't describe the edge.", "Some polarisation reaches 1 per μm at 1.97 eV, and at 2.39 eV all of them do, a spread of 0.43 eV. The first polarisation lies at 12° from b and the last at 58° from c, 69° apart. In between, the strongest absorption falls back to 0.02 per μm, at 2.26 eV.", "Up to 9 eV, the mean ε₂, smoothed by 0.1 eV, has 5 peaks, of which the lowest in energy and the most prominent are 1.2 at 2.0 eV, 3.6 at 2.6 eV, 8.1 at 4.6 eV and 1.4 at 5.7 eV.", "Light of 589 nm lies above the direct gap, so the index there is the real part of a complex one, which we haven't tested and which can change fast with the wavelength. The mean index rises by 0.1978 from 656 to 486 nm, for an Abbe number of 5.4, which doesn't count, since the crystal absorbs at or near those wavelengths.", "The mean indices, the absorption, its onsets and the efficiency are from n and k averaged over the three principal polarisations, whose permittivities are the eigenvalues of the complex tensor. The electronic permittivity is the mean of those eigenvalues in the static limit, and so needn't be the mean index squared. At 589 nm the three polarisations have indices of 1.68, 2.14 and 2.37, and coefficients 4πk/λ of 17, 0.69 and 2.3 per μm. The principal polarisations aren't all linear here, so their indices differ from those of linear ones, which give the birefringence. The onsets that are given for single polarisations are for linear ones, which needn't be these. Where the polarisations differ much, a real film or powder can be far from their mean, depending on its grains' size and orientation.", "Sunlight (AM1.5G) offers 21.0 mA/cm² above the band gap of 1.75 eV, of which a film 500 nm thick on a mirror, with no reflection at its front, absorbs 13.4 by direct transitions. With only the radiative loss of a perfect absorber with that gap, a film's efficiency would be 17.8%. That is as uncertain as the absorption near the edge.", "At photon energies where a polarisation has a negative ε₁ and an ε₂ under 0.05, it reflects light and hardly absorbs it, so its k counts as zero in the absorption, the onsets and the efficiency.", "The shift exceeds the gap that it corrects, so the strength of the absorption near the edge is uncertain. Local fields, which are strong in a molecule or a molecular ion, would lower the index most along its bonds, and can halve the birefringence.", "If this gap lies between the filled and the empty d levels of Cu, HSE06 may overstate it, since in pyrite it sets such levels over 1 eV farther apart than GW does (Zhang and Jiang, 2021, Front. Chem. 9, 747972). The onsets would then be too high, and the index too low.", "The onsets share the error of HSE06's gap. In our one test on a compound with trivalent Cu, Ag or Au, the mixed-valent AgO, HSE06's gap was a few tenths of an eV narrower than the measured one. But that measurement is probably of its wider, direct gap, so the test may show no error. HSE06 often overstates other metals' gaps between d levels.", "The remaining notes are on the crystal's structure and ground state.", "The crystal's relaxation moved far from the starting structure."], "on_the_method": {"known_error": "In our test on pyrite, in which so large a shift was set by d levels, this method put the edge of absorption over 1 eV too high."}}, "run_times": {"this_property": ["HSE06 single point with band energies (8 atoms, 80 k-points, bands at 8 k-points): 13 s on 16 vCPUs (AMD EPYC).", "r²SCAN+rVV10 single point with independent-particle optics (8 atoms, 150 k-points, 76 bands, k·p interpolation between the k-points): 24 s on 16 vCPUs (Intel Xeon).", "r²SCAN+rVV10 single point with independent-particle optics (8 atoms, 150 k-points, 1 k-point for the optics, 14 empty bands): 13 s on 16 vCPUs (Intel Xeon).", "Together these used 13 vCPU-minutes."]}}